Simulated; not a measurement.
{"formula": "La6InAl", "space_group": "P4/mmm", "property": "Bader charges", "method": {"name": "r²SCAN, with Bader's analysis of the density", "program": "our DFT code", "known_error": "In our tests on over 100 crystals, our DFT code's and VASP's mean charges of an element differed by 0.01 e in the median, and by about 0.3 e at most, in perchlorates, where our DFT code's match a calculation with all the electrons."}, "notes": ["Sites are numbered by element in the order of the structure's list, and are given only where an element's atoms differ by 0.05 e or more.", "A Bader charge is not an oxidation state: in a salt it's usually smaller, and in an alloy it also counts how the atoms share the space.", "Our own script averages the atoms' charges, and gives any maximum of the density on a bond between two like atoms of a non-metal or metalloid to those atoms.", "Electrons between the atoms, as in an electride, count as an atom's unless the density has a maximum there."], "caution": "The crystal's structure or ground state is in some doubt; see the notes after the results.", "values": {"mean_charges_e": {"La": 0.55, "In": -1.7, "Al": -1.62}, "charges_of_unlike_sites_e": {"La1": 0.62, "La2": 0.49, "La3": 0.55}, "mean_basin_volumes_Å3": {"La": 29.6, "In": 40.5, "Al": 36.8}}, "structure": {"cell": {"a": 5.036, "c": 10.059}, "sites": [["La", "1a", 0, 0, 0], ["La", "1b", 0, 0, 0.5], ["La", "4i", 0, 0.5, 0.2556], ["In", "1c", 0.5, 0.5, 0], ["Al", "1d", 0.5, 0.5, 0.5]], "relaxed_in": "r²SCAN", "starting_structure": "a calculated one from the Alexandria database"}, "ground_state": {"method": "r²SCAN", "program": "our DFT code", "energy_above_hull_meV_per_atom": 23, "magnetic_order": "ferromagnetic", "kind_of_order_is_decided_in_this_method": false}, "notes_on_the_results": {"notes": ["The remaining notes are on the crystal's structure and ground state.", "The magnetic order is undecided, since the lowest states are too close to rank with confidence. DFT often gives a metal weak moments that the real one lacks, so this one's may not be real."]}, "run_times": {"this_property": ["Our DFT code, r²SCAN single point with Bader charges (8 atoms, 384 k-points, spin-polarised): 75 s on 4 vCPUs (AMD EPYC)."]}}